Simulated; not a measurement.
{"formula": "LiTl4Np3Te8", "space_group": "R-3m", "property": "plasma frequency and Fermi velocity", "method": {"name": "r²SCAN+rVV10", "program": "The DFT code and BoltzTraP2 26.3.1", "known_error": "In our tests on 28 metals, its plasma frequencies missed the measured ones by 13% in the median and were mostly too high, most of all in the magnets Fe and FeSn, at 1.7 and 2.6 times the measured."}, "notes": ["BoltzTraP2 interpolated the bands from 338 irreducible k-points. The sums over the Fermi surface are at 300 K, without spin–orbit coupling. The plasma frequency is Drude's, unscreened. All electrons are taken to have one mean free path λ, which isn't calculated. Correlations that make electrons heavier are left out.", "In reality an actinide's 5f bands are much changed by spin–orbit coupling and by correlation, which are left out, so these figures are only a rough guide wherever those bands reach the Fermi level.", "These are the figures of the magnetic order that is given, and can change much with that order.", "The remaining notes are on the crystal's structure and ground state.", "A partly filled 5f shell has several states in r²SCAN, and a calculation can end in one that is up to 0.1 eV per atom above the lowest, with another gap and another ranking of the magnetic orders. In our tests, r²SCAN's volumes for metals with moments on uranium, plutonium or americium ran from 6% too small to 15% too large.", "The ground state's moments on neptunium are the spins alone, without the orbital moments that spin–orbit coupling brings. The real moments on neptunium, and their order, may be quite different, and in many such metals they vanish.", "r²SCAN+rVV10 can give a metal moments that are too large, or that the real one lacks, and can choose the wrong order."], "caution": "The crystal's structure or ground state is in some doubt; see the notes after the results.", "values": {"plasma_frequency_eV": 1.47, "rms_fermi_velocity_1e5_m_per_s": 2.41, "resistivity_times_mean_free_path_1e-16_ohm_m2": 60.7, "lowest_plasma_frequency_eV": 1.33, "highest_plasma_frequency_eV": 1.53, "resistivity_times_mean_free_path_along_best_axis_1e-16_ohm_m2": 54.4, "resistivity_times_mean_free_path_along_worst_axis_1e-16_ohm_m2": 78.8, "spin_polarisation_of_current_percent": 56}, "structure": {"cell": {"a": 8.852, "c": 24.1}, "sites": [["Li", "3a", 0, 0, 0], ["Tl", "3b", 0, 0, 0.5], ["Tl", "9d", 0.5, 0, 0.5], ["Np", "9e", 0.5, 0, 0], ["Te", "6c", 0, 0, 0.2595], ["Te", "18h", 0.1662, 0.8338, 0.5946]], "relaxed_in": "r²SCAN+rVV10", "starting_structure": "a calculated one from the Alexandria database"}, "ground_state": {"method": "r²SCAN+rVV10", "program": "dft", "energy_above_hull_meV_per_atom": 48, "magnetic_order": "ferromagnetic"}, "notes_on_the_results": {"notes": ["The plasma frequency is 1.53 eV in the ab plane and 1.33 along c, with a root mean square of 1.47.", "The resistivity times λ is 54.4 × 10⁻¹⁶ Ω m² in the ab plane and 78.8 along c, with a harmonic mean of 60.7.", "The mean plasma frequency is 1.30 eV for the majority spin and 0.69 eV for the minority spin, which add in squares. In these sums the two spins have 0.44 and 0.04 states per eV and atom, with root-mean-square velocities of 2.23 and 3.86 × 10⁵ m/s. With one relaxation time, the current's spin polarisation is 56%, in favour of the majority spin.", "The remaining notes are on the crystal's structure and ground state.", "The ground state's Fermi level lies about 0.8 eV below a gap of about 0.5 eV, with 2 holes between them for every 16 atoms. DFT can miss strong correlation in the 5f bands of neptunium, so the real states at the Fermi level may be quite different."]}, "run_times": {"this_property": ["r²SCAN+rVV10 single point with band energies, 7 runs (16 atoms, 8×8×8 k-mesh, spin-polarised): from 2.7 min (bands at 49 k-points) to 6.2 min (bands at 338 k-points) on 16 vCPUs (AMD EPYC), summing to 26 min.", "BoltzTraP2, band interpolation and Boltzmann transport, 4 runs (16 atoms): from 2 s (12 bands, 24 irreducible k-points) to 5 s (12 bands, 338 irreducible k-points) on 4 vCPUs (AMD EPYC), summing to 12 s.", "Together these used 7.0 vCPU-hours."]}}